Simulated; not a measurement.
{"material": "TaPd₃ on InGaAs₂(001)", "family": "metallic compounds on III–V and II–VI semiconductors", "design": {"semiconductor": "InGaAs2", "face": "(001)", "contact": "TaPd3"}, "name": "TaPd₃ on InGaAs₂(001)", "semiconductor": "InGaAs2", "semiconductor_face": "(001)", "contact": "TaPd3", "contact_structure": "relaxed from COD 1523443", "contact_space_group": "I4/mmm", "spin": "none, so any magnetic order is left out", "terminating_element": null, "segregated_element": null, "method": "Periodic cells of alternating semiconductor and contact, each with two interfaces and its own orientation of the contact, which takes the strain. The learned potential PET-MAD chose each cell's endings and arrangement. Our DFT code then relaxed all but the semiconductor's middle in r²SCAN (PAW, 480 eV). A barrier joins r²SCAN's Fermi level to the bulk's HSE06 band edges through the electrostatic potential in that middle, with spin–orbit coupling in the valence edge. It and the interface energy are means of the cell's two interfaces. The interface energy is against the bulk semiconductor and the strained contact, whose strain energy is the learned potential's, at the chemical potentials given, and against the pure element for any added atoms. A relaxation has settled once its forces are under 0.12 eV/Å and the next step promises under 0.03 eV, or once they are under 0.35 eV/Å and two steps have gained under 0.03 eV.", "check_against_measurements": {"summary": "This method failed its comparison with measurements on such contacts. Against 47 published barriers of cleanly laid contacts on III–V crystals, nearly all pure metals and two on an antimony-covered face, it was 0.30 eV off (root mean square), and 0.19 eV too low on average. The difference between two contacts on one crystal was 0.22 eV off, which is worse than the 0.17 eV of predicting none, though the difference between two semiconductors under one metal did beat that. These compounds, the ordered alloys and interface energies are unchecked. So these values are this method's, and aren't known to be a real contact's.", "properties": {}}, "notes": ["arsenic's chemical potential is against its layers as r²SCAN relaxed them, which lie much further apart than in grey arsenic", "every interface is clean and at 0 K; the search lets the outer 3 to 4 Å of each crystal mix, which for a reactive metal can take up most or all of the contact, as that may be only 11 Å thick", "the search is short and can miss the lowest arrangement, and the barriers have no image lowering or band bending", "the k-mesh is shifted to leave out the zone's centre, so states at a band's very edge aren't sampled; a negative barrier means that the Fermi level lies in the band, and its size is rough", "VASP supplied the band edges' small steps from the k-mesh to the true extrema, and the spin–orbit shift", "InGaAs₂ is an ordered crystal, which stands for the alloy with equal parts"], "caution": "Some of these results are doubtful; see the notes after them.", "electron_barrier_eV": 0.08, "hole_barrier_eV": 0.44, "hse06_band_gap_eV": 0.52, "interface_energy_J_per_m2": 0.47, "values_are": "means over the cells", "cells_without_a_result": 0, "barrier_standard_error_eV": 0.1, "barrier_standard_error_is": "from these cells' scatter", "chemical_potentials_against_the_elements_eV": {"In": -0.53, "Ga": -0.53, "As": -0.26, "Ta": -0.98, "Pd": -0.33}, "cells": [{"contact_face": "(110)", "contact_strains_percent": [3.8, 0.6], "area_angstrom2": 69.0, "formula": "As36Ga18In16Pd52Ta15", "electron_barrier_eV": 0.09, "hole_barrier_eV": 0.43, "interface_energy_J_per_m2": 0.52, "rough_electron_barriers_at_the_semiconductors_upper_and_lower_faces_from_the_field_in_its_middle_eV": [-0.06, 0.23], "k_mesh": [4, 4, 1], "largest_force_eV_per_angstrom": 0.062, "relaxation_settled": true, "thickest_mixed_layer_angstrom": 2.1, "contact_atoms": 67, "contact_atoms_over_3.6_angstrom_from_the_semiconductors": 42, "structure_from_the_learned_potential": {"lattice_angstrom": [[-8.308, 0.0, 0.0], [-4.154, -8.308, 0.0], [-3.888, -3.827, 40.083]], "species": ["Pd", "Pd", "Pd", "Pd", "Pd", "Pd", "Ta", "Pd", "Pd", "Ta", "Ta", "Pd", "As", "Pd", "Pd", "Pd", "Pd", "Pd", "As", "As", "As", "As", "Pd", "Ga", "Ga", "Ga", "Ga", "As", "As", "As", "As", "In", "In", "In", "In", "As", "As", "As", "As", "Ga", "Ga", "Ga", "Ga", "As", "As", "As", "As", "In", "In", "In", "In", "As", "As", "As", "As", "Ga", "Ga", "Ga", "Ga", "As", "As", "As", "As", "In", "In", "In", "In", "As", "As", "As", "As", "Ga", "Ga", "Ga", "Ga", "As", "As", "As", "As", "In", "In", "In", "In", "As", "As", "Pd", "As", "Ga", "Ga", "Pd", "Pd", "Pd", "Pd", "Pd", "Pd", "Ta", "Ta", "Pd", "Ta", "Pd", "Pd", "Pd", "Pd", "Pd", "Pd", "Pd", "Pd", "Pd", "Pd", "Pd", "Ta", "Ta", "Ta", "Pd", "Pd", "Pd", "Pd", "Pd", "Pd", "Pd", "Pd", "Pd", "Ta", "Ta", "Ta", "Pd", "Pd", "Pd", "Pd", "Pd", "Pd", "Pd", "Pd", "Pd", "Ta", "Ta", "Ta"], "cartesian_positions_angstrom": [[-6.501, -4.209, -17.43], [-10.634, -6.985, -17.383], [-6.47, -1.43, -17.36], [-2.349, -4.208, -17.374], [-2.372, -1.433, -17.311], [-6.544, -6.982, -17.303], [-0.268, -0.059, -16.0], [-4.445, -5.556, -16.031], [-8.576, -2.867, -16.02], [-4.334, -2.799, -16.002], [-8.677, -5.616, -16.009], [-4.423, -0.047, -15.848], [-6.509, -4.197, -14.995], [-10.833, -7.004, -14.697], [-6.568, -1.527, -14.674], [-2.372, -4.208, -14.664], [-2.133, -1.408, -14.548], [-6.42, -6.856, -14.526], [-4.278, -2.362, -13.44], [-8.741, -5.947, -13.434], [-4.34, -6.447, -13.153], [-8.453, -1.856, -13.126], [-5.075, -0.021, -12.899], [-2.696, -0.005, -12.559], [-4.276, -4.298, -11.88], [-8.48, -4.011, -11.869], [-12.159, -8.298, -11.534], [-6.362, -4.142, -10.545], [-2.213, -4.163, -10.496], [-5.829, 0.005, -10.521], [-5.97, -8.3, -10.328], [-6.223, -2.054, -8.939], [-10.376, -6.26, -8.917], [-6.274, -6.154, -8.865], [-2.122, -2.129, -8.848], [-8.332, -6.221, -7.271], [-4.154, -6.226, -7.306], [-4.19, -2.085, -7.272], [-8.3, -2.081, -7.307], [-8.308, -4.154, -5.92], [-4.154, -4.154, -5.92], [-4.154, 0.0, -5.92], [0.0, 0.0, -5.92], [-2.077, -4.154, -4.557], [-6.231, -4.154, -4.557], [-6.231, 0.0, -4.557], [-2.077, 0.0, -4.557], [-10.385, -6.231, -2.96], [-6.231, -6.231, -2.96], [-6.231, -2.077, -2.96], [-2.077, -2.077, -2.96], [-8.308, -6.231, -1.363], [-4.154, -6.231, -1.363], [-4.154, -2.077, -1.363], [-8.308, -2.077, -1.363], [-8.308, -4.154, 0.0], [-4.154, -4.154, 0.0], [-4.154, 0.0, 0.0], [0.0, 0.0, 0.0], [-2.077, -4.154, 1.363], [-6.231, -4.154, 1.363], [-6.231, 0.0, 1.363], [-2.077, 0.0, 1.363], [-10.385, -6.231, 2.96], [-6.231, -6.231, 2.96], [-6.231, -2.077, 2.96], [-2.077, -2.077, 2.96], [-8.308, -6.231, 4.557], [-4.154, -6.231, 4.557], [-4.154, -2.077, 4.557], [-8.308, -2.077, 4.557], [-8.308, -4.154, 5.92], [-4.154, -4.154, 5.92], [-4.154, 0.0, 5.92], [0.0, 0.0, 5.92], [-2.063, -4.147, 7.321], [-6.245, -4.145, 7.322], [-6.221, -0.025, 7.267], [-2.088, -0.023, 7.266], [-10.554, -6.263, 8.871], [-6.063, -6.261, 8.872], [-2.205, -2.067, 8.937], [-6.102, -2.066, 8.942], [-8.31, -0.866, 10.55], [-8.311, -6.644, 10.551], [-4.155, -6.643, 10.585], [-4.158, -4.125, 10.646], [-4.152, -1.082, 10.727], [-8.308, -3.832, 10.816], [-6.252, -2.469, 11.715], [-2.06, -2.468, 11.71], [-6.319, -5.242, 11.85], [-10.304, -5.242, 11.85], [-6.3, -8.013, 11.884], [-10.322, -8.013, 11.881], [-8.31, -1.062, 13.201], [-4.157, -3.881, 13.22], [-4.159, -1.138, 13.263], [-8.312, -6.65, 13.255], [-8.313, -3.838, 13.316], [-4.161, -6.638, 13.306], [-6.233, -2.483, 14.541], [-2.086, -2.485, 14.535], [-6.247, -5.256, 14.595], [-10.382, -5.255, 14.591], [-6.247, -8.029, 14.596], [-10.381, -8.029, 14.59], [-4.161, -3.875, 15.966], [-8.313, -1.111, 15.935], [-8.312, -6.642, 15.959], [-8.313, -3.872, 15.972], [-4.159, -1.107, 15.942], [-4.16, -6.644, 15.941], [-2.077, -2.494, 17.284], [-10.392, -8.032, 17.29], [-6.241, -5.26, 17.319], [-10.388, -5.261, 17.31], [-6.246, -2.494, 17.297], [-6.238, -8.034, 17.305], [-4.162, -6.646, 18.665], [-8.31, -3.877, 18.697], [-4.161, -1.117, 18.648], [-8.313, -6.644, 18.66], [-4.159, -3.88, 18.652], [-8.315, -1.111, 18.638], [-10.408, -5.26, 20.016], [-6.218, -2.501, 20.03], [-6.241, -8.037, 20.008], [-10.393, -8.036, 19.98], [-6.224, -5.265, 20.041], [-2.103, -2.499, 20.001], [-8.305, -1.123, 21.322], [-8.318, -6.644, 21.334], [-4.168, -3.882, 21.421], [-4.16, -1.116, 21.39], [-4.163, -6.647, 21.4], [-8.307, -3.88, 21.457]]}, "structure_relaxed_in_r2scan": {"lattice_angstrom": [[-8.308, 0.0, 0.0], [-4.154, -8.308, 0.0], [-3.894, -3.833, 40.058]], "species": ["Pd", "Pd", "Pd", "Pd", "Pd", "Pd", "Ta", "Pd", "Pd", "Ta", "Ta", "Pd", "As", "Pd", "Pd", "Pd", "Pd", "Pd", "As", "As", "As", "As", "Pd", "Ga", "Ga", "Ga", "Ga", "As", "As", "As", "As", "In", "In", "In", "In", "As", "As", "As", "As", "Ga", "Ga", "Ga", "Ga", "As", "As", "As", "As", "In", "In", "In", "In", "As", "As", "As", "As", "Ga", "Ga", "Ga", "Ga", "As", "As", "As", "As", "In", "In", "In", "In", "As", "As", "As", "As", "Ga", "Ga", "Ga", "Ga", "As", "As", "As", "As", "In", "In", "In", "In", "As", "As", "Pd", "As", "Ga", "Ga", "Pd", "Pd", "Pd", "Pd", "Pd", "Pd", "Ta", "Ta", "Pd", "Ta", "Pd", "Pd", "Pd", "Pd", "Pd", "Pd", "Pd", "Pd", "Pd", "Pd", "Pd", "Ta", "Ta", "Ta", "Pd", "Pd", "Pd", "Pd", "Pd", "Pd", "Pd", "Pd", "Pd", "Ta", "Ta", "Ta", "Pd", "Pd", "Pd", "Pd", "Pd", "Pd", "Pd", "Pd", "Pd", "Ta", "Ta", "Ta"], "cartesian_positions_angstrom": [[-6.489, -4.205, -17.408], [-10.647, -6.975, -17.386], [-6.47, -1.413, -17.379], [-2.342, -4.201, -17.378], [-2.332, -1.424, -17.307], [-6.524, -6.983, -17.309], [-0.247, -0.062, -15.985], [-4.464, -5.554, -16.034], [-8.538, -2.857, -16.064], [-4.295, -2.773, -16.005], [-8.678, -5.645, -16.012], [-4.398, -0.046, -15.883], [-6.5, -4.193, -14.972], [-10.829, -6.998, -14.709], [-6.532, -1.548, -14.704], [-2.336, -4.226, -14.684], [-2.118, -1.422, -14.542], [-6.443, -6.866, -14.531], [-4.258, -2.355, -13.453], [-8.74, -5.965, -13.448], [-4.353, -6.47, -13.169], [-8.425, -1.837, -13.146], [-5.117, -0.031, -12.885], [-2.732, -0.035, -12.554], [-4.274, -4.305, -11.916], [-8.474, -4.016, -11.918], [-12.18, -8.301, -11.517], [-6.362, -4.146, -10.563], [-2.209, -4.162, -10.522], [-5.849, 0.007, -10.494], [-5.997, -8.302, -10.308], [-6.231, -2.059, -8.943], [-10.38, -6.253, -8.918], [-6.278, -6.147, -8.866], [-2.129, -2.141, -8.848], [-8.336, -6.218, -7.264], [-4.156, -6.223, -7.301], [-4.198, -2.089, -7.266], [-8.305, -2.086, -7.302], [-8.308, -4.154, -5.92], [-4.154, -4.154, -5.92], [-4.154, 0.0, -5.92], [0.0, 0.0, -5.92], [-2.077, -4.154, -4.557], [-6.231, -4.154, -4.557], [-6.231, 0.0, -4.557], [-2.077, 0.0, -4.557], [-10.385, -6.231, -2.96], [-6.231, -6.231, -2.96], [-6.231, -2.077, -2.96], [-2.077, -2.077, -2.96], [-8.308, -6.231, -1.363], [-4.154, -6.231, -1.363], [-4.154, -2.077, -1.363], [-8.308, -2.077, -1.363], [-8.308, -4.154, 0.0], [-4.154, -4.154, 0.0], [-4.154, 0.0, 0.0], [0.0, 0.0, 0.0], [-2.077, -4.154, 1.363], [-6.231, -4.154, 1.363], [-6.231, 0.0, 1.363], [-2.077, 0.0, 1.363], [-10.385, -6.231, 2.96], [-6.231, -6.231, 2.96], [-6.231, -2.077, 2.96], [-2.077, -2.077, 2.96], [-8.308, -6.231, 4.557], [-4.154, -6.231, 4.557], [-4.154, -2.077, 4.557], [-8.308, -2.077, 4.557], [-8.308, -4.154, 5.92], [-4.154, -4.154, 5.92], [-4.154, 0.0, 5.92], [0.0, 0.0, 5.92], [-2.062, -4.14, 7.316], [-6.248, -4.138, 7.311], [-6.22, -0.032, 7.27], [-2.088, -0.029, 7.27], [-10.535, -6.263, 8.884], [-6.084, -6.254, 8.881], [-2.218, -2.069, 8.974], [-6.091, -2.07, 8.976], [-8.318, -0.858, 10.607], [-8.306, -6.682, 10.59], [-4.156, -6.645, 10.585], [-4.15, -4.122, 10.68], [-4.157, -1.071, 10.774], [-8.302, -3.842, 10.835], [-6.254, -2.475, 11.721], [-2.061, -2.474, 11.72], [-6.303, -5.245, 11.852], [-10.309, -5.234, 11.837], [-6.283, -8.014, 11.906], [-10.34, -8.003, 11.904], [-8.315, -1.064, 13.235], [-4.153, -3.873, 13.252], [-4.165, -1.131, 13.283], [-8.313, -6.65, 13.262], [-8.309, -3.837, 13.314], [-4.154, -6.625, 13.318], [-6.235, -2.482, 14.529], [-2.078, -2.48, 14.53], [-6.247, -5.255, 14.577], [-10.373, -5.25, 14.564], [-6.247, -8.023, 14.589], [-10.38, -8.021, 14.593], [-4.16, -3.867, 15.946], [-8.31, -1.106, 15.93], [-8.311, -6.64, 15.949], [-8.312, -3.865, 15.961], [-4.158, -1.104, 15.944], [-4.157, -6.641, 15.926], [-2.073, -2.494, 17.266], [-10.389, -8.03, 17.282], [-6.239, -5.257, 17.295], [-10.387, -5.259, 17.282], [-6.242, -2.491, 17.278], [-6.234, -8.032, 17.289], [-4.164, -6.644, 18.64], [-8.306, -3.877, 18.672], [-4.157, -1.116, 18.635], [-8.312, -6.644, 18.645], [-4.156, -3.884, 18.645], [-8.312, -1.115, 18.635], [-10.404, -5.262, 19.985], [-6.22, -2.492, 20.006], [-6.237, -8.032, 19.983], [-10.389, -8.03, 19.978], [-6.227, -5.26, 20.021], [-2.092, -2.497, 19.985], [-8.306, -1.112, 21.304], [-8.313, -6.641, 21.313], [-4.168, -3.874, 21.381], [-4.154, -1.111, 21.358], [-4.164, -6.64, 21.353], [-8.304, -3.876, 21.43]]}}, {"contact_face": "(100)", "contact_strains_percent": [6.7, 3.8], "area_angstrom2": 69.0, "formula": "As40Ga21In18Pd47Ta13", "electron_barrier_eV": -0.09, "hole_barrier_eV": 0.61, "interface_energy_J_per_m2": 0.53, "k_mesh": [4, 4, 1], "largest_force_eV_per_angstrom": 0.099, "relaxation_settled": true, "thickest_mixed_layer_angstrom": 0.5, "contact_atoms": 60, "contact_atoms_over_3.6_angstrom_from_the_semiconductors": 33, "structure_from_the_learned_potential": {"lattice_angstrom": [[8.308, 0.0, 0.0], [0.0, 8.308, 0.0], [2.072, -0.035, 42.466]], "species": ["Pd", "Pd", "Pd", "Pd", "Ta", "Ta", "Pd", "Pd", "In", "In", "Pd", "Pd", "Pd", "Pd", "Pd", "As", "As", "As", "As", "Ga", "Ga", "Ga", "Ga", "As", "As", "As", "As", "In", "In", "In", "In", "As", "As", "As", "As", "Ga", "Ga", "Ga", "Ga", "As", "As", "As", "As", "In", "In", "In", "In", "As", "As", "As", "As", "Ga", "Ga", "Ga", "Ga", "As", "As", "As", "As", "In", "In", "In", "In", "As", "As", "As", "As", "Ga", "Ga", "Ga", "Ga", "As", "As", "As", "As", "In", "In", "In", "In", "As", "As", "As", "As", "Ga", "Ga", "Ga", "Ga", "As", "As", "As", "As", "Pd", "Pd", "Pd", "Pd", "Ta", "Pd", "Pd", "Ga", "Ta", "Ta", "Pd", "Pd", "Pd", "Pd", "Pd", "Pd", "Pd", "Pd", "Ta", "Ta", "Pd", "Pd", "Pd", "Pd", "Pd", "Pd", "Ta", "Ta", "Pd", "Pd", "Pd", "Pd", "Pd", "Pd", "Ta", "Ta", "Pd", "Pd", "Pd", "Pd", "Pd", "Pd", "Ta", "Ta", "Pd", "Pd", "Pd", "Pd"], "cartesian_positions_angstrom": [[2.089, 0.009, -16.826], [6.226, 0.009, -16.818], [0.006, 2.153, -16.71], [0.006, 6.173, -16.709], [2.032, 4.162, -16.645], [6.281, 4.163, -16.644], [4.159, 2.296, -16.597], [4.16, 6.026, -16.592], [4.156, 0.01, -15.109], [0.009, 0.01, -15.049], [0.006, 4.161, -14.823], [2.059, 2.136, -14.782], [2.059, 6.183, -14.783], [6.258, 6.182, -14.782], [6.257, 2.137, -14.781], [4.159, 6.146, -13.361], [4.156, 2.172, -13.356], [0.002, 2.15, -13.222], [0.005, 6.17, -13.224], [4.159, 8.311, -11.945], [4.156, 4.161, -11.86], [8.312, 0.005, -11.796], [0.001, 4.161, -11.723], [6.203, 0.005, -10.519], [2.113, 8.314, -10.52], [6.203, 4.159, -10.462], [2.109, 4.16, -10.463], [6.225, 6.254, -8.88], [2.082, 6.256, -8.88], [6.225, 2.065, -8.88], [2.082, 2.066, -8.88], [-0.0, 6.236, -7.297], [8.308, 2.074, -7.297], [4.153, 6.237, -7.288], [4.154, 2.073, -7.288], [0.0, 0.0, -5.92], [8.308, 4.154, -5.92], [4.154, 0.0, -5.92], [4.154, 4.154, -5.92], [6.231, 8.308, -4.557], [6.231, 4.154, -4.557], [2.077, 0.0, -4.557], [2.077, 4.154, -4.557], [6.231, 6.231, -2.96], [6.231, 2.077, -2.96], [2.077, 6.231, -2.96], [2.077, 2.077, -2.96], [0.0, 6.231, -1.363], [8.308, 2.077, -1.363], [4.154, 6.231, -1.363], [4.154, 2.077, -1.363], [0.0, 0.0, 0.0], [8.308, 4.154, 0.0], [4.154, 0.0, 0.0], [4.154, 4.154, 0.0], [6.231, 8.308, 1.363], [6.231, 4.154, 1.363], [2.077, 0.0, 1.363], [2.077, 4.154, 1.363], [6.231, 6.231, 2.96], [6.231, 2.077, 2.96], [2.077, 6.231, 2.96], [2.077, 2.077, 2.96], [0.0, 6.231, 4.557], [8.308, 2.077, 4.557], [4.154, 6.231, 4.557], [4.154, 2.077, 4.557], [0.0, 0.0, 5.92], [8.308, 4.154, 5.92], [4.154, 0.0, 5.92], [4.154, 4.154, 5.92], [6.237, 8.302, 7.286], [6.234, 4.149, 7.304], [2.072, -0.005, 7.285], [2.075, 4.149, 7.304], [2.07, 6.238, 8.882], [6.232, 6.238, 8.883], [2.071, 2.06, 8.882], [6.233, 2.06, 8.881], [4.153, 2.028, 10.476], [4.151, 6.257, 10.478], [-0.002, 6.253, 10.51], [-0.002, 2.034, 10.509], [4.157, 4.141, 11.716], [0.001, 4.143, 11.765], [4.152, 8.297, 11.891], [-0.003, 8.297, 11.929], [2.124, 4.138, 13.183], [6.19, 4.138, 13.183], [2.082, 8.294, 13.36], [6.217, 8.294, 13.361], [2.092, 2.1, 14.77], [2.104, 6.179, 14.769], [6.208, 2.098, 14.772], [6.201, 6.178, 14.772], [4.156, 4.136, 14.817], [-0.004, 8.285, 14.828], [4.149, 8.288, 14.87], [-0.004, 4.118, 15.231], [6.236, 8.287, 16.597], [2.064, 8.286, 16.597], [4.152, 2.128, 16.642], [4.153, 6.135, 16.645], [-0.001, 6.206, 16.687], [6.181, 4.132, 16.724], [-0.002, 2.043, 16.695], [2.122, 4.133, 16.718], [4.15, 8.286, 18.466], [-0.002, 8.28, 18.497], [4.146, 4.131, 18.478], [0.002, 4.131, 18.481], [6.227, 6.289, 18.482], [2.081, 6.289, 18.484], [6.224, 1.971, 18.483], [2.082, 1.971, 18.484], [2.066, 4.13, 20.31], [6.238, 4.13, 20.297], [2.08, 8.285, 20.316], [6.222, 8.285, 20.307], [4.152, 2.1, 20.311], [0.002, 2.104, 20.305], [4.152, 6.159, 20.31], [0.002, 6.152, 20.307], [0.0, 8.282, 22.144], [4.151, 8.283, 22.151], [-0.024, 4.129, 22.115], [4.171, 4.13, 22.114], [2.079, 6.27, 22.143], [6.232, 6.278, 22.134], [2.077, 1.987, 22.142], [6.232, 1.98, 22.133], [6.231, 4.127, 23.919], [2.076, 4.128, 23.918], [6.231, 8.285, 23.98], [2.07, 8.284, 23.965], [-0.02, 2.159, 23.969], [4.177, 2.161, 23.968], [-0.021, 6.096, 23.97], [4.179, 6.094, 23.97]]}, "structure_relaxed_in_r2scan": {"lattice_angstrom": [[8.308, 0.0, 0.0], [0.0, 8.308, 0.0], [2.073, -0.031, 42.449]], "species": ["Pd", "Pd", "Pd", "Pd", "Ta", "Ta", "Pd", "Pd", "In", "In", "Pd", "Pd", "Pd", "Pd", "Pd", "As", "As", "As", "As", "Ga", "Ga", "Ga", "Ga", "As", "As", "As", "As", "In", "In", "In", "In", "As", "As", "As", "As", "Ga", "Ga", "Ga", "Ga", "As", "As", "As", "As", "In", "In", "In", "In", "As", "As", "As", "As", "Ga", "Ga", "Ga", "Ga", "As", "As", "As", "As", "In", "In", "In", "In", "As", "As", "As", "As", "Ga", "Ga", "Ga", "Ga", "As", "As", "As", "As", "In", "In", "In", "In", "As", "As", "As", "As", "Ga", "Ga", "Ga", "Ga", "As", "As", "As", "As", "Pd", "Pd", "Pd", "Pd", "Ta", "Pd", "Pd", "Ga", "Ta", "Ta", "Pd", "Pd", "Pd", "Pd", "Pd", "Pd", "Pd", "Pd", "Ta", "Ta", "Pd", "Pd", "Pd", "Pd", "Pd", "Pd", "Ta", "Ta", "Pd", "Pd", "Pd", "Pd", "Pd", "Pd", "Ta", "Ta", "Pd", "Pd", "Pd", "Pd", "Pd", "Pd", "Ta", "Ta", "Pd", "Pd", "Pd", "Pd"], "cartesian_positions_angstrom": [[2.08, 0.007, -16.851], [6.234, 0.007, -16.828], [0.002, 2.16, -16.723], [0.002, 6.163, -16.722], [2.026, 4.161, -16.683], [6.29, 4.161, -16.687], [4.158, 2.317, -16.595], [4.159, 6.006, -16.595], [4.146, 0.007, -15.167], [0.014, 0.008, -15.098], [0.003, 4.161, -14.844], [2.064, 2.151, -14.772], [2.064, 6.171, -14.773], [6.251, 6.17, -14.772], [6.251, 2.152, -14.772], [4.158, 6.144, -13.353], [4.158, 2.174, -13.351], [0.003, 2.16, -13.237], [0.003, 6.16, -13.238], [4.158, 8.312, -11.964], [4.157, 4.16, -11.851], [8.31, 0.005, -11.823], [0.002, 4.16, -11.736], [6.203, 0.004, -10.523], [2.11, 8.313, -10.526], [6.206, 4.158, -10.454], [2.107, 4.158, -10.454], [6.226, 6.254, -8.889], [2.084, 6.255, -8.89], [6.226, 2.061, -8.889], [2.084, 2.061, -8.89], [0.001, 6.239, -7.292], [8.309, 2.071, -7.292], [4.154, 6.238, -7.282], [4.154, 2.071, -7.282], [0.0, 0.0, -5.92], [8.308, 4.154, -5.92], [4.154, 0.0, -5.92], [4.154, 4.154, -5.92], [6.231, 8.308, -4.557], [6.231, 4.154, -4.557], [2.077, 0.0, -4.557], [2.077, 4.154, -4.557], [6.231, 6.231, -2.96], [6.231, 2.077, -2.96], [2.077, 6.231, -2.96], [2.077, 2.077, -2.96], [0.0, 6.231, -1.363], [8.308, 2.077, -1.363], [4.154, 6.231, -1.363], [4.154, 2.077, -1.363], [0.0, 0.0, 0.0], [8.308, 4.154, 0.0], [4.154, 0.0, 0.0], [4.154, 4.154, 0.0], [6.231, 8.308, 1.363], [6.231, 4.154, 1.363], [2.077, 0.0, 1.363], [2.077, 4.154, 1.363], [6.231, 6.231, 2.96], [6.231, 2.077, 2.96], [2.077, 6.231, 2.96], [2.077, 2.077, 2.96], [0.0, 6.231, 4.557], [8.308, 2.077, 4.557], [4.154, 6.231, 4.557], [4.154, 2.077, 4.557], [0.0, 0.0, 5.92], [8.308, 4.154, 5.92], [4.154, 0.0, 5.92], [4.154, 4.154, 5.92], [6.236, 8.304, 7.278], [6.233, 4.15, 7.295], [2.072, -0.004, 7.277], [2.075, 4.15, 7.295], [2.072, 6.236, 8.893], [6.232, 6.236, 8.894], [2.071, 2.062, 8.893], [6.234, 2.062, 8.893], [4.152, 2.032, 10.48], [4.152, 6.254, 10.482], [-0.002, 6.259, 10.507], [-0.002, 2.031, 10.508], [4.151, 4.141, 11.748], [-0.0, 4.145, 11.774], [4.152, 8.297, 11.916], [-0.003, 8.298, 11.965], [2.099, 4.142, 13.2], [6.204, 4.141, 13.196], [2.104, 8.294, 13.384], [6.199, 8.294, 13.386], [2.128, 2.1, 14.777], [2.138, 6.179, 14.777], [6.178, 2.103, 14.78], [6.169, 6.176, 14.779], [4.155, 4.137, 14.888], [-0.003, 8.286, 14.827], [4.153, 8.293, 14.965], [-0.014, 4.116, 15.257], [6.272, 8.288, 16.624], [2.032, 8.288, 16.622], [4.151, 2.158, 16.67], [4.151, 6.113, 16.672], [-0.0, 6.198, 16.677], [6.182, 4.135, 16.744], [-0.001, 2.054, 16.686], [2.115, 4.136, 16.73], [4.147, 8.287, 18.46], [0.001, 8.281, 18.514], [4.142, 4.133, 18.493], [0.005, 4.133, 18.472], [6.228, 6.292, 18.486], [2.076, 6.286, 18.488], [6.227, 1.974, 18.486], [2.077, 1.98, 18.488], [2.076, 4.132, 20.304], [6.228, 4.132, 20.288], [2.093, 8.286, 20.31], [6.211, 8.286, 20.302], [4.15, 2.097, 20.304], [-0.0, 2.115, 20.297], [4.151, 6.168, 20.303], [-0.0, 6.145, 20.299], [-0.005, 8.285, 22.115], [4.156, 8.285, 22.142], [-0.024, 4.13, 22.097], [4.174, 4.132, 22.102], [2.073, 6.272, 22.123], [6.231, 6.282, 22.113], [2.072, 1.99, 22.123], [6.232, 1.981, 22.112], [6.229, 4.131, 23.878], [2.08, 4.131, 23.895], [6.242, 8.286, 23.97], [2.064, 8.285, 23.939], [-0.029, 2.156, 23.944], [4.18, 2.164, 23.943], [-0.029, 6.105, 23.944], [4.18, 6.098, 23.943]]}}, {"contact_face": "(101)", "contact_strains_percent": [6.7, -6.7], "area_angstrom2": 69.0, "formula": "As32Ga20In16Pd51Ta12", "electron_barrier_eV": 0.24, "hole_barrier_eV": 0.28, "interface_energy_J_per_m2": 0.37, "depth_of_the_deepest_atom_whose_bonding_differs_from_the_bulks_angstrom": 4.4, "k_mesh": [4, 4, 1], "largest_force_eV_per_angstrom": 0.062, "relaxation_settled": true, "thickest_mixed_layer_angstrom": 1.8, "contact_atoms": 63, "contact_atoms_over_3.6_angstrom_from_the_semiconductors": 35, "structure_from_the_learned_potential": {"lattice_angstrom": [[8.308, 0.0, 0.0], [0.0, 8.308, 0.0], [4.076, -2.226, 38.115]], "species": ["Ta", "Ta", "Ta", "Ta", "Pd", "Pd", "Pd", "Pd", "Pd", "Pd", "Pd", "Pd", "Pd", "Pd", "Pd", "Pd", "Ga", "Ga", "Ga", "Ga", "Pd", "As", "As", "As", "As", "In", "In", "In", "In", "As", "As", "As", "As", "Ga", "Ga", "Ga", "Ga", "As", "As", "As", "As", "In", "In", "In", "In", "As", "As", "As", "As", "Ga", "Ga", "Ga", "Ga", "As", "As", "As", "As", "In", "In", "In", "In", "As", "As", "As", "As", "Ga", "Ga", "Ga", "Ga", "As", "As", "As", "As", "In", "In", "In", "In", "As", "As", "As", "Pd", "Pd", "As", "Ga", "Ga", "Ga", "Ga", "Pd", "Pd", "Pd", "Pd", "Pd", "Pd", "Pd", "Pd", "Pd", "Pd", "Pd", "Pd", "Ta", "Ta", "Ta", "Ta", "Pd", "Pd", "Pd", "Pd", "Pd", "Pd", "Pd", "Pd", "Pd", "Pd", "Pd", "Pd", "Ta", "Ta", "Ta", "Ta", "Pd", "Pd", "Pd", "Pd", "Pd", "Pd", "Pd", "Pd", "Pd", "Pd", "Pd", "Pd"], "cartesian_positions_angstrom": [[7.286, 5.91, -15.535], [5.184, 1.743, -15.503], [1.027, 1.744, -15.496], [3.127, 5.911, -15.5], [1.056, 4.252, -14.732], [5.196, 4.257, -14.723], [3.104, 0.112, -14.706], [7.262, 0.084, -14.692], [1.046, 6.747, -13.821], [7.285, 2.593, -13.824], [5.171, 6.777, -13.816], [3.113, 2.611, -13.783], [7.211, 5.149, -12.992], [5.182, 1.065, -12.889], [1.003, 1.008, -12.881], [3.145, 5.195, -12.862], [0.982, 3.462, -12.258], [5.081, 3.573, -12.222], [3.358, 7.701, -12.186], [7.466, 7.665, -12.155], [0.756, 5.747, -11.147], [1.607, 8.24, -10.574], [5.716, 8.334, -10.557], [2.744, 4.083, -10.49], [6.804, 4.215, -10.507], [6.139, 6.237, -8.963], [6.339, 2.047, -8.955], [2.148, 1.99, -8.911], [2.008, 6.146, -8.789], [-0.105, 6.24, -7.267], [8.368, 2.072, -7.298], [4.129, 6.234, -7.277], [4.235, 2.072, -7.313], [0.0, 0.0, -5.92], [8.308, 4.154, -5.92], [4.154, 0.0, -5.92], [4.154, 4.154, -5.92], [6.231, 8.308, -4.557], [6.231, 4.154, -4.557], [2.077, 0.0, -4.557], [2.077, 4.154, -4.557], [6.231, 6.231, -2.96], [6.231, 2.077, -2.96], [2.077, 6.231, -2.96], [2.077, 2.077, -2.96], [0.0, 6.231, -1.363], [8.308, 2.077, -1.363], [4.154, 6.231, -1.363], [4.154, 2.077, -1.363], [0.0, 0.0, 0.0], [8.308, 4.154, 0.0], [4.154, 0.0, 0.0], [4.154, 4.154, 0.0], [6.231, 8.308, 1.363], [6.231, 4.154, 1.363], [2.077, 0.0, 1.363], [2.077, 4.154, 1.363], [6.231, 6.231, 2.96], [6.231, 2.077, 2.96], [2.077, 6.231, 2.96], [2.077, 2.077, 2.96], [0.0, 6.231, 4.557], [8.308, 2.077, 4.557], [4.154, 6.231, 4.557], [4.154, 2.077, 4.557], [0.0, 0.0, 5.92], [8.308, 4.154, 5.92], [4.154, 0.0, 5.92], [4.154, 4.154, 5.92], [6.248, 8.366, 7.261], [6.194, 4.18, 7.288], [2.078, -0.005, 7.254], [2.099, 4.2, 7.363], [6.088, 6.289, 8.858], [2.119, 2.058, 8.896], [6.235, 2.136, 8.925], [2.325, 6.335, 8.991], [-0.03, 5.781, 10.394], [4.154, 1.199, 10.389], [8.312, 1.353, 10.466], [4.421, 7.067, 10.767], [7.274, 3.604, 11.166], [3.312, 4.716, 11.334], [7.029, 6.99, 12.163], [5.154, 2.596, 12.236], [1.024, 2.667, 12.37], [2.741, 6.996, 12.49], [0.963, 5.227, 12.772], [5.291, 5.139, 12.77], [3.03, 1.11, 12.826], [7.184, 1.106, 12.848], [5.077, 7.733, 13.738], [3.074, 3.666, 13.737], [0.886, 7.806, 13.86], [7.244, 3.608, 13.913], [7.192, 6.13, 14.688], [5.121, 1.945, 14.716], [3.027, 6.095, 14.79], [0.997, 1.962, 14.784], [3.05, 0.328, 15.51], [5.148, 4.477, 15.502], [7.136, 0.326, 15.532], [0.93, 4.488, 15.52], [5.113, 6.95, 16.435], [7.196, 2.774, 16.492], [0.95, 6.952, 16.469], [3.058, 2.81, 16.424], [7.189, 5.319, 17.304], [0.974, 1.157, 17.347], [3.044, 5.31, 17.346], [5.103, 1.156, 17.326], [7.186, 7.835, 18.181], [0.966, 3.686, 18.17], [3.042, 7.834, 18.18], [5.124, 3.683, 18.169], [7.196, 1.996, 19.082], [0.963, 6.155, 19.063], [3.035, 2.005, 19.057], [5.108, 6.156, 19.062], [5.116, 0.32, 19.953], [7.197, 4.479, 19.937], [0.965, 0.317, 19.955], [3.044, 4.477, 19.941], [7.195, 6.996, 20.804], [0.961, 2.844, 20.794], [3.043, 6.991, 20.816], [5.121, 2.844, 20.792], [7.198, 1.209, 21.674], [0.966, 5.366, 21.66], [3.036, 1.215, 21.655], [5.128, 5.365, 21.666]]}, "structure_relaxed_in_r2scan": {"lattice_angstrom": [[8.308, 0.0, 0.0], [0.0, 8.308, 0.0], [4.095, -2.161, 38.146]], "species": ["Ta", "Ta", "Ta", "Ta", "Pd", "Pd", "Pd", "Pd", "Pd", "Pd", "Pd", "Pd", "Pd", "Pd", "Pd", "Pd", "Ga", "Ga", "Ga", "Ga", "Pd", "As", "As", "As", "As", "In", "In", "In", "In", "As", "As", "As", "As", "Ga", "Ga", "Ga", "Ga", "As", "As", "As", "As", "In", "In", "In", "In", "As", "As", "As", "As", "Ga", "Ga", "Ga", "Ga", "As", "As", "As", "As", "In", "In", "In", "In", "As", "As", "As", "As", "Ga", "Ga", "Ga", "Ga", "As", "As", "As", "As", "In", "In", "In", "In", "As", "As", "As", "Pd", "Pd", "As", "Ga", "Ga", "Ga", "Ga", "Pd", "Pd", "Pd", "Pd", "Pd", "Pd", "Pd", "Pd", "Pd", "Pd", "Pd", "Pd", "Ta", "Ta", "Ta", "Ta", "Pd", "Pd", "Pd", "Pd", "Pd", "Pd", "Pd", "Pd", "Pd", "Pd", "Pd", "Pd", "Ta", "Ta", "Ta", "Ta", "Pd", "Pd", "Pd", "Pd", "Pd", "Pd", "Pd", "Pd", "Pd", "Pd", "Pd", "Pd"], "cartesian_positions_angstrom": [[7.272, 5.909, -15.54], [5.189, 1.744, -15.497], [1.01, 1.737, -15.502], [3.109, 5.91, -15.501], [1.037, 4.25, -14.728], [5.177, 4.26, -14.72], [3.095, 0.127, -14.732], [7.249, 0.079, -14.687], [1.027, 6.774, -13.848], [7.272, 2.621, -13.842], [5.129, 6.811, -13.842], [3.115, 2.64, -13.797], [7.163, 5.203, -13.018], [5.181, 1.086, -12.904], [1.023, 1.039, -12.922], [3.113, 5.241, -12.888], [0.985, 3.461, -12.264], [5.061, 3.626, -12.202], [3.326, 7.781, -12.189], [7.529, 7.706, -12.106], [0.752, 5.683, -11.166], [1.58, 8.208, -10.546], [5.736, 8.323, -10.544], [2.773, 4.053, -10.489], [6.823, 4.211, -10.504], [6.128, 6.22, -8.964], [6.364, 2.043, -8.973], [2.162, 1.968, -8.926], [2.01, 6.12, -8.808], [-0.106, 6.235, -7.272], [8.382, 2.073, -7.298], [4.124, 6.232, -7.276], [4.248, 2.07, -7.319], [0.0, 0.0, -5.92], [8.308, 4.154, -5.92], [4.154, 0.0, -5.92], [4.154, 4.154, -5.92], [6.231, 8.308, -4.557], [6.231, 4.154, -4.557], [2.077, 0.0, -4.557], [2.077, 4.154, -4.557], [6.231, 6.231, -2.96], [6.231, 2.077, -2.96], [2.077, 6.231, -2.96], [2.077, 2.077, -2.96], [0.0, 6.231, -1.363], [8.308, 2.077, -1.363], [4.154, 6.231, -1.363], [4.154, 2.077, -1.363], [0.0, 0.0, 0.0], [8.308, 4.154, 0.0], [4.154, 0.0, 0.0], [4.154, 4.154, 0.0], [6.231, 8.308, 1.363], [6.231, 4.154, 1.363], [2.077, 0.0, 1.363], [2.077, 4.154, 1.363], [6.231, 6.231, 2.96], [6.231, 2.077, 2.96], [2.077, 6.231, 2.96], [2.077, 2.077, 2.96], [0.0, 6.231, 4.557], [8.308, 2.077, 4.557], [4.154, 6.231, 4.557], [4.154, 2.077, 4.557], [0.0, 0.0, 5.92], [8.308, 4.154, 5.92], [4.154, 0.0, 5.92], [4.154, 4.154, 5.92], [6.24, 8.374, 7.243], [6.191, 4.198, 7.303], [2.066, -0.007, 7.267], [2.09, 4.213, 7.355], [6.083, 6.32, 8.886], [2.092, 2.072, 8.892], [6.265, 2.131, 8.917], [2.257, 6.328, 9.03], [-0.084, 5.759, 10.436], [4.146, 1.264, 10.356], [8.304, 1.233, 10.434], [4.361, 7.133, 10.749], [7.341, 3.528, 11.174], [3.302, 4.737, 11.304], [7.05, 6.994, 12.183], [5.179, 2.596, 12.252], [1.079, 2.558, 12.334], [2.787, 6.934, 12.541], [0.983, 5.153, 12.81], [5.303, 5.126, 12.77], [3.083, 1.083, 12.804], [7.198, 1.117, 12.843], [5.112, 7.727, 13.752], [3.109, 3.639, 13.758], [0.915, 7.801, 13.842], [7.249, 3.598, 13.928], [7.22, 6.126, 14.674], [5.132, 1.928, 14.732], [3.031, 6.072, 14.814], [1.017, 1.963, 14.766], [3.047, 0.318, 15.505], [5.185, 4.472, 15.5], [7.17, 0.317, 15.501], [0.938, 4.473, 15.545], [5.128, 6.95, 16.438], [7.208, 2.765, 16.51], [0.967, 6.95, 16.471], [3.065, 2.82, 16.432], [7.206, 5.329, 17.303], [0.986, 1.171, 17.353], [3.059, 5.319, 17.378], [5.11, 1.163, 17.335], [7.193, 7.849, 18.173], [0.976, 3.699, 18.184], [3.048, 7.845, 18.18], [5.139, 3.692, 18.172], [7.209, 2.001, 19.099], [0.974, 6.174, 19.071], [3.051, 2.016, 19.054], [5.12, 6.17, 19.066], [5.117, 0.34, 19.956], [7.203, 4.5, 19.943], [0.973, 0.338, 19.962], [3.054, 4.491, 19.96], [7.2, 7.025, 20.801], [0.964, 2.867, 20.808], [3.048, 7.016, 20.825], [5.134, 2.865, 20.806], [7.205, 1.245, 21.692], [0.961, 5.413, 21.665], [3.046, 1.258, 21.666], [5.128, 5.404, 21.669]]}}], "notes_on_the_results": {"notes": ["the chemical potentials given are in the middle of the range that the two crystals allow; the search could add or remove atoms at those, as if from a reservoir, and the interface energy includes what that gained; had the two crystals been their only source, with pure elements left over, the same cells would give about 1.1 J/m², or less if those elements reacted in turn", "at electron barriers under 0.17 eV the Fermi level is inside r²SCAN's own conduction band, whose electrons may hold the barrier up", "in 2 of its 3 cells the two crystals have mixed, so the interface isn't abrupt: the barrier there is that of the mixed layer found, and not of the contact's own crystal and face, and the interface energy includes the heat of that reaction, as far as this thin cell and short search let it go", "the calculated gap is 0.2 to 0.4 eV narrower than the measured one"]}, "run_times": ["structure search with the learned potential PET-MAD, 6 runs (131 to 179 atoms): 447 to 779 s each on 16 vCPUs (AMD EPYC, Intel Xeon).", "r²SCAN relaxation in our DFT code, 3 runs (131 to 139 atoms): 178 to 261 s each on 16 vCPUs (AMD EPYC, Intel Xeon).", "r²SCAN single point in our DFT code (137 atoms): 369 s on 60 vCPUs (AMD EPYC).", "r²SCAN single point in our DFT code (139 atoms): 224 s on 60 vCPUs (AMD EPYC).", "r²SCAN single point in our DFT code (131 atoms): 326 s on 16 vCPUs (AMD EPYC)."]}